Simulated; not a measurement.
{"formula": "LiScSi2O6", "space_group": "C2/c", "property": "effective masses", "method": {"name": "r²SCAN without spin–orbit coupling or phonons, as the bare bands' conductivity masses, averaged over each edge's carriers at 300 K", "program": "The DFT code and BoltzTraP2 26.3.1"}, "notes": ["A carrier's mass is the harmonic mean over directions.", "The distance to the next band is the least at one k-point, among the states within 0.1 eV of the edge.", "Coordinates of k are in the reciprocal axes of the conventional cell.", "The remaining notes are on the crystal's structure and ground state.", "The gap in r²SCAN is typically 20 to 30% too narrow, by our tests."], "caution": "Some of these results are doubtful; see the notes after them.", "structure": {"cell": {"a": 9.783, "b": 8.986, "c": 5.359, "beta": 110.36}, "sites": [["Li", "4e", 0, 0.2545, 0.25], ["Sc", "4e", 0, 0.6065, 0.25], ["Si", "8f", 0.2002, 0.0866, 0.7225], ["O", "8f", 0.1212, 0.4159, 0.1583], ["O", "8f", 0.1279, 0.2483, 0.6499], ["O", "8f", 0.1455, 0.0102, 0.948]], "relaxed_in": "r²SCAN", "starting_structure": "a measured one from the Crystallography Open Database"}, "values": {"electron_mass_mₑ": 4.2, "electron_masses_by_direction_mₑ": {"at 12° from c": 2.6, "at 12° from the normal to the bc plane": 5.9, "along b": 6.0}, "electron_density_of_states_mass_mₑ": 9.6, "effective_density_of_conduction_states_at_300_K_per_cm3": 7.4e+20, "conduction_bottom_at": "zone-boundary point k = (0, 0, 0.5)", "distance_to_the_next_conduction_band_eV": 0.0, "hole_mass_mₑ": 4.2, "hole_masses_by_direction_mₑ": {"along c": 3.0, "along b": 3.0, "normal to the bc plane": 19}, "hole_density_of_states_mass_mₑ": 7.2, "effective_density_of_valence_states_at_300_K_per_cm3": 4.8e+20, "valence_top_at": "zone-boundary point k = (1, 0, 0)", "distance_to_the_next_valence_band_eV": 0.0}, "ground_state": {"method": "r²SCAN", "program": "dft", "energy_above_hull_meV_per_atom": 0, "magnetic_order": "none"}, "notes_on_the_results": {"notes": ["Two bands meet at the conduction bottom."], "on_the_method": {"known_error": "We have no test on bands as narrow as its electrons' and holes', whose masses depend strongly on the functional, and whose real carriers often hop as small polarons."}}, "run_times": {"this_property": ["r²SCAN single point with band energies, 5 runs (20 atoms, 45 k-points): from 7 s (bands at 84 k-points) to 18 s (bands at 320 k-points) on 16 vCPUs (AMD EPYC), summing to 60 s.", "r²SCAN single point with band energies (20 atoms, 45 k-points, bands at 1 k-point): 13 s on 4 vCPUs (AMD EPYC).", "BoltzTraP2, band interpolation and Boltzmann transport (20 atoms, 9 bands, 560 irreducible k-points): 9 s on 4 vCPUs (AMD EPYC).", "Together these used 17 vCPU-minutes."]}}